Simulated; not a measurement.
{"formula": "Ca2Cu7Ga3", "space_group": "P2/m", "property": "electric field gradients and quadrupole couplings", "method": {"name": "r²SCAN", "program": "dft", "known_error": "In our tests on 74 crystals, 83 quadrupole couplings of various elements lay typically 10% from the measured ones, and within 25% four times in five, though small ones can be far off."}, "notes": ["The gradients are for atoms at rest. Vzz is the tensor's principal value of largest size. A coupling is the size of eQVzz/h, for the isotope's tabulated quadrupole moment Q (Stone, IAEA, INDC(NDS)-0833, 2021). A site's number counts its element's sites in the structure's order."], "caution": "Some of these results are doubtful; see the notes after them.", "values": {"sites": {"Ca": {"Vzz_1e21_V_per_m2": 2.21, "asymmetry": 0.21, "isotope": "43Ca", "quadrupole_coupling_size_MHz": 2.18, "highest_NQR_line_MHz": 0.464}, "Cu1": {"Vzz_1e21_V_per_m2": 3.83, "asymmetry": 0.09, "Vzz_axis": "at 57° to its shortest bond (to Ga)", "isotope": "63Cu", "quadrupole_coupling_size_MHz": 20.4, "highest_NQR_line_MHz": 10.2}, "Cu2": {"Vzz_1e21_V_per_m2": 3.79, "asymmetry": 0.05, "Vzz_axis": "at 88° to its shortest bond (to Cu)", "isotope": "63Cu", "quadrupole_coupling_size_MHz": 20.2, "highest_NQR_line_MHz": 10.1}, "Cu3": {"Vzz_1e21_V_per_m2": -3.52, "asymmetry": 0.76, "Vzz_axis": "along b", "isotope": "63Cu", "quadrupole_coupling_size_MHz": 18.7, "highest_NQR_line_MHz": 10.2}, "Cu4": {"Vzz_1e21_V_per_m2": 1.53, "asymmetry": 0.68, "Vzz_axis": "at 88° to its shortest bond (to Cu)", "isotope": "63Cu", "quadrupole_coupling_size_MHz": 8.15, "highest_NQR_line_MHz": 4.38}, "Cu5": {"Vzz_1e21_V_per_m2": -2.09, "asymmetry": 0.37, "Vzz_axis": "along b", "isotope": "63Cu", "quadrupole_coupling_size_MHz": 11.1, "highest_NQR_line_MHz": 5.68}, "Ga1": {"Vzz_1e21_V_per_m2": 4.23, "asymmetry": 0.98, "isotope": "69Ga", "quadrupole_coupling_size_MHz": 17.5, "highest_NQR_line_MHz": 10.0}, "Ga2": {"Vzz_1e21_V_per_m2": 3.56, "asymmetry": 0.62, "isotope": "69Ga", "quadrupole_coupling_size_MHz": 14.7, "highest_NQR_line_MHz": 7.82}}}, "structure": {"cell": {"a": 5.162, "b": 4.066, "c": 8.887, "beta": 90.52}, "sites": [["Ca", "2m", 0.2487, 0, 0.2478], ["Cu", "1b", 0, 0.5, 0], ["Cu", "1e", 0.5, 0.5, 0], ["Cu", "1f", 0, 0.5, 0.5], ["Cu", "2m", 0.2486, 0, 0.5835], ["Cu", "2m", 0.2513, 0, 0.9177], ["Ga", "1h", 0.5, 0.5, 0.5], ["Ga", "2n", 0.2397, 0.5, 0.7553]], "relaxed_in": "r²SCAN", "starting_structure": "a guess, made by putting other elements into another crystal's structure, and relaxing or resizing it with learned potentials"}, "ground_state": {"method": "r²SCAN", "program": "dft", "energy_above_hull_meV_per_atom": 0, "magnetic_order": "none"}, "notes_on_the_results": {"notes": ["At Cu3, a coarser mesh of k-points changes the gradient by 5%.", "At Cu4, a coarser mesh of k-points changes the gradient by 8%.", "By Löwdin's projections, Cu1's d orbitals hold 9.76 electrons, and dxy + dx²−y² − (dxz + dyz)/2 − dz² is −0.02, with z along the axis of Vzz; Cu2's d orbitals hold 9.76 electrons, and dxy + dx²−y² − (dxz + dyz)/2 − dz² is −0.02, with z along the axis of Vzz; Cu3's d orbitals hold 9.73 electrons, and dxy + dx²−y² − (dxz + dyz)/2 − dz² is −0.03, with z along the axis of Vzz. These counts move charge from anions to cations, so they compare only between sites with like neighbours, and to about 0.03 electron. A positive imbalance makes Vzz more positive, but uneven p orbitals, which aren't counted, often outweigh it.", "At Ca, Ga1 and Ga2, a coarser mesh of k-points may change the gradient by up to a quarter, or by 0.04 × 10²¹ V/m² where it is small.", "Where the asymmetry is near 1, Vzz's sign and axis say little."]}, "run_times": {"this_property": ["r²SCAN single point with electric field gradients, 2 runs (12 atoms): 21 s (448 k-points) and 37 s (990 k-points) on 16 vCPUs (AMD EPYC).", "r²SCAN single point (12 atoms, 448 k-points): 28 s on 16 vCPUs (AMD EPYC).", "Together these used 23 vCPU-minutes."]}}